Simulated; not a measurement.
{"formula": "BaAuGa2Sn", "space_group": "Imm2", "property": "Mössbauer parameters", "of": {"nucleus": "119Sn"}, "method": {"name": "r²SCAN", "program": "dft", "known_error": "In our tests its isomer shifts missed 27 measured ones by 0.12 mm/s on average, and its splittings were typically a quarter off, and too large for tin(II)."}, "notes": ["The parameters are for atoms at rest. Velocities are for the γ ray of 23.87 keV. The splitting has the sign of eQVzz, for the excited level's tabulated quadrupole moment Q of −132 mb (Stone, IAEA, INDC(NDS)-0833, 2021).", "The isomer shift is against CaSnO₃ or SnO₂, from the density at the nucleus by a straight line that is fitted to the measured shifts of 27 sites. How well it ranks similar crystals hasn't been tested.", "Spin–orbit coupling is left out, which can move the gradients at and beside Au and Sn. In our tests it moved some heavy elements' by next to nothing, and Bi's in Bi₂Se₃ by over half."], "structure": {"cell": {"a": 4.594, "b": 4.767, "c": 11.188}, "sites": [["Ba", "2a", 0, 0, 0], ["Au", "2a", 0, 0, 0.373], ["Ga", "2a", 0, 0, 0.604], ["Ga", "2b", 0, 0.5, 0.7462], ["Sn", "2b", 0, 0.5, 0.2471]], "relaxed_in": "r²SCAN", "starting_structure": "a calculated one from the Alexandria database"}, "values": {"sites": {"Sn": {"isomer_shift_mm_per_s": 2.08, "quadrupole_splitting_mm_per_s": 0.94, "Vzz_1e21_V_per_m2": -11.2, "asymmetry": 0.2, "Vzz_axis": "along c"}}}, "ground_state": {"method": "r²SCAN", "program": "dft", "energy_above_hull_meV_per_atom": 11, "magnetic_order": "none"}, "notes_on_the_results": {"notes": ["By Löwdin's projections, Sn's valence shell holds 1.35 s and 2.63 p electrons, of which the p orbital along the axis of Vzz holds 0.97 electrons, and the two across it 0.83 each on average. These counts move charge from anions to cations, so they compare only between sites with like neighbours, and to about 0.03 electron. In our tests an imbalance of under 0.2 electron followed the gradient poorly. In a few test crystals an s electron was worth about +3.6 mm/s of shift, and a p electron −0.4.", "The remaining notes are on the crystal's structure and ground state.", "The crystal lies 11 meV per atom above another structure of this formula, one built by analogy with a form of BaAuIn₂Sn, in space group I4mm."]}, "run_times": {"this_property": ["r²SCAN single point with electric field gradients (5 atoms, 3,888 k-points): 33 s on 16 vCPUs (AMD EPYC).", "r²SCAN single point with electric field gradients (5 atoms, 1,600 k-points): 61 s on 4 vCPUs (AMD EPYC).", "r²SCAN single point (5 atoms, 864 k-points): 46 s on 4 vCPUs (AMD EPYC).", "Together these used 16 vCPU-minutes."]}}